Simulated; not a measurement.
{"formula": "Cd2MnSe3", "space_group": "Cc", "property": "relaxed structure and formation energy", "method": {"name": "r²SCAN+rVV10", "program": "dft"}, "notes": ["A learned potential took the relaxation's first steps, and DFT finished it. No distortion of lower symmetry was looked for, except any that an order of spins or orbitals brings, so the crystal may be unstable against one.", "The hull is built from a list of measured and predicted phases of these elements, in the same method. Most of those were relaxed by a learned potential and then loosely by DFT, which in a few left the potential's cell as it was.", "In our tests the cohesive energies of 22 transition metals missed by 0.4 eV per atom on average, and a compound carries its elements' errors in proportion.", "A label such as Cd1 counts that element's sites, in the structure's order.", "The formation energy is relative to hcp Cd, antiferromagnetic δ-Mn (lower in r²SCAN+rVV10 than its usual form) and trigonal Se.", "Our list of phases has no other structure of this formula, so none was compared.", "Its gap is called direct or indirect in the zone of the magnetic cell, which is twice as large as the crystal's primitive cell and folds its bands.", "Without a U, the gap in r²SCAN+rVV10 of a compound with moments on an open d shell can be several times too narrow.", "r²SCAN+rVV10 can choose the wrong magnetic order, or give one to a crystal that really has none."], "values": {"formation_energy_eV_per_atom": -0.782, "energy_above_hull_meV_per_atom": 12, "cohesive_energy_eV_per_atom": 3.15, "band_gap_eV": 1.42, "gap_is_direct": true, "least_direct_gap_eV": 1.42, "density_g_per_cm3": 5.28, "volume_Å3_per_atom": 27.09, "magnetic_order": "antiferromagnetic", "kind_of_order_is_decided_in_this_method": true, "net_moment_μB_per_formula_unit": 0.0, "dimensions_of_bonding": 3, "is_polar": true, "nearest_neighbours_Å": {"Mn–Se": 2.52, "Cd–Se": 2.64}, "neighbours": {"Cd1": "4 Se (3 at 2.64 and 1 at 2.65 Å) [CdSe₄ tetrahedron]", "Cd2": "4 Se (3 at 2.64 and 1 at 2.65 Å) [CdSe₄ tetrahedron]", "Mn": "4 Se at 2.52 Å [MnSe₄ tetrahedron]", "Se1": "2 Mn at 2.52 Å and 2 Cd at 2.65 Å", "Se2": "1 Mn at 2.52 Å and 3 Cd at 2.64 Å", "Se3": "1 Mn at 2.52 Å and 3 Cd at 2.64 Å"}, "lowest_mixture_of_other_formulas": [{"formula": "CdSe", "space_group": "P6_3mc", "share_of_atoms": 0.667, "formation_energy_eV_per_atom": -0.726, "structure_is_from": "the Materials Project"}, {"formula": "MnSe", "space_group": "P6_3/mmc", "share_of_atoms": 0.333, "formation_energy_eV_per_atom": -0.93, "structure_is_from": "the Materials Project"}], "energy_above_that_mixture_meV_per_atom": 12}, "structure": {"cell": {"a": 7.36, "b": 12.747, "c": 7.345, "beta": 109.38}, "sites": [["Cd", "4a", 0, 0.0838, 0], ["Cd", "4a", 0.0013, 0.2526, 0.4999], ["Mn", "4a", 0.0018, 0.4192, 0.0018], ["Se", "4a", 0.119, 0.4231, 0.3657], ["Se", "4a", 0.1217, 0.2572, 0.8806], ["Se", "4a", 0.1383, 0.0841, 0.381]], "relaxed_in": "r²SCAN+rVV10", "before_relaxation": {"source": "a calculated one from the Alexandria database", "space_group": "Cc", "cell": {"a": 7.449, "b": 12.914, "c": 7.466, "beta": 109.43}, "sites": [["Cd", "4a", 0, 0.0836, 0], ["Cd", "4a", 0.0017, 0.2532, 0.5005], ["Mn", "4a", 0.001, 0.4187, 0.001], ["Se", "4a", 0.1174, 0.424, 0.3642], ["Se", "4a", 0.1207, 0.2581, 0.881], ["Se", "4a", 0.14, 0.0845, 0.3812]]}}, "notes_on_the_results": {"notes": ["Through its 4 Se, each Cd shares corners with 7 Cd (Cd–Se–Cd 106 to 109°) and 5 Mn. Through its 4 Se, Mn shares corners with 10 Cd and 2 Mn (Mn–Se–Mn 113°).", "The relaxed crystal is itself among the listed phases, one from Alexandria."], "on_the_method": {"known_error": "On compounds with a large volume per atom in our tests, it missed measured formation enthalpies by 0.06 eV per atom and volumes by 1.7% on average. Its competing phases and elements may have used any of our builds. Put on one zero, their energies agreed within 0.13 meV per atom in nine of ten, but about one magnetic run in fifty ended in another state."}}, "run_times": {"relaxation_and_ground_state": ["The learned potential PET-OMat, first guess at the structure, which DFT may not use (12 atoms): 7 s on 4 vCPUs (AMD EPYC).", "r²SCAN+rVV10 single point (12 atoms, 3×3×3 k-mesh, spin-polarised): 35 s on 4 vCPUs (Intel Xeon).", "r²SCAN+rVV10 single point, 13 runs (spin-polarised): from 20 s (12 atoms, 4×4×4 k-mesh, light settings) to 1.8 min (24 atoms, 75 k-points) on 16 vCPUs (Intel Xeon), summing to 13 min.", "r²SCAN+rVV10 relaxation, 2 runs (spin-polarised): 27 s (12 atoms, 4×4×4 k-mesh, 4 steps) and 44 s (24 atoms, 18 k-points, 5 steps) on 16 vCPUs (Intel Xeon).", "r²SCAN+rVV10 single point with band energies, 2 runs (24 atoms, 75 k-points, spin-polarised): 3.4 min (bands at 72 k-points) and 4.2 min (bands at 38 k-points) on 16 vCPUs (Intel Xeon).", "Together these used 5.7 vCPU-hours."]}}